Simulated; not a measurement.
{"material": "amorphous Sb₅₃Te₂₈S₁₉", "family": "selector and phase-change alloys", "design": {"base": "Sb", "second": "Te", "second_percent": 28, "third": "S", "third_percent": 19, "fourth": null, "fourth_percent": 0}, "nominal_atomic_percent": {"S": 19.0, "Sb": 53.0, "Te": 28.0}, "method": "One cell of this glass, which learned potentials quenched from the melt and DFT then relaxed. One cell's values scatter about the glass's. The melts were cooled under a load, which was chosen to bring six trial glasses near their measured densities. So fast a quench leaves more disorder than a real glass has, and the composition may really crystallise or unmix. VASP then calculated the cells in r²SCAN+rVV10 at one k-point, without spin. A cell counts as relaxed if no force is over 0.15 eV/Å. A learned potential proposes how the ions follow a strain or a field, and directions in which it slides are pinned. That can leave one cell's modulus a fifth too high. The moduli are Voigt's averages, an upper bound. Neighbours are counted within 0.4 Å of the sum of their covalent radii but not across four-membered rings, and their means are over the atoms. The mean bond length averages each kind of bond's median. The formation energy is from the elements' crystals and molecules, whose runs had their own cutoff and k-meshes, with no correction. The electrons' responses are plain r²SCAN's. The spectrum is of independent electrons on a finer mesh, with the empty bands raised by HSE06's shift. Tauc's line is fitted where α is 100,000 to 400,000 per cm. The index is at 1550 nm, from that spectrum alone. The index leaves out the defects' absorption, below the Tauc gap or under 0.25 eV in r²SCAN. A nearly gapless cell's index can be a fifth from the others'.", "check_against_measurements": {"summary": "Against measurements on chalcogenide films and glasses, this method's mean error, and its root-mean-square error in a change, were: density 3% low and 4% (32 cases, and 1 with no value); Young's modulus 14% low and 20% (32 cases); index 7% high and 11% (18 cases); dielectric constant κ 4% high and 24% (8 cases, and 2 with no value); Tauc gap 22% low and 29% (27 cases). Over amorphous materials of all sorts, they were 1% high and 2% for 50 bond lengths, and 1% high and 13% for 53 coordination numbers. Between like materials the Tauc gap did no better than predicting no change. There were too few cases to judge dielectric constant κ. No formation energy or thermal conductivity was compared.", "properties": {"density": {"bar": "met", "least_change_taken_as_resolved": "10%"}, "Young's modulus": {"bar": "missed, with an error in a change of 20%, against a bar of 13% and 44% for predicting no change", "least_change_taken_as_resolved": "22%"}, "refractive index": {"bar": "missed, with an error in a change of 11%, against a bar of 3.5% and 22% for predicting no change", "least_change_taken_as_resolved": "13%"}, "mean bond length": {"bar": "missed, with an error in a change of 2.7% among films, against a bar of 2% and 22% for predicting no change", "least_change_taken_as_resolved": "4%"}, "mean coordination number": {"bar": "missed, with an error in a change of 13% (15% among films), against a bar of 10% and 69% for predicting no change", "least_change_taken_as_resolved": "17%"}}, "failed": {"Tauc gap, between like materials": "an error in a change of 29%, against a bar of 9% and 24% for predicting no change"}}, "atoms_in_the_cell": {"S": 19, "Sb": 54, "Te": 28}, "density_g_per_cm3": 5.524, "youngs_modulus_gpa": 25.384, "mean_coordination": 2.752, "mean_bond_length_angstrom": 2.794, "formation_energy_ev_per_atom": -0.019, "bulk_modulus_gpa": 18.783, "shear_modulus_gpa": 9.956, "failures": [], "structure_from_the_learned_potential": {"cubic_cell_side_angstrom": 14.566, "positions_angstrom": {"S": [[11.231, 1.848, 2.628], [5.652, 5.46, 12.203], [11.825, 9.105, 4.442], [3.99, 4.849, 3.084], [9.206, 13.644, 1.98], [10.843, 6.313, 6.391], [14.527, 10.329, 6.284], [5.554, 13.642, 4.385], [9.094, 7.709, 1.331], [11.735, 12.581, 13.781], [2.31, 11.669, 11.935], [0.382, 11.325, 0.501], [6.702, 2.55, 7.179], [8.6, 1.294, 4.963], [4.759, 7.545, 9.438], [12.014, 1.136, 6.111], [5.593, 1.315, 13.165], [6.709, 4.723, 0.831], [0.054, 1.41, 3.608]], "Sb": [[11.408, 3.378, 8.902], [11.305, 2.762, 11.732], [4.319, 13.796, 12.431], [5.698, 3.242, 9.317], [14.06, 2.22, 8.572], [10.743, 13.787, 11.649], [14.555, 0.603, 14.091], [1.439, 14.077, 1.796], [9.285, 4.329, 6.6], [14.126, 12.475, 12.976], [3.212, 13.446, 5.213], [3.695, 6.808, 4.529], [10.183, 7.425, 9.461], [7.694, 8.409, 3.57], [14.491, 12.797, 6.138], [3.32, 4.98, 11.272], [8.554, 3.441, 12.175], [8.735, 11.434, 2.977], [3.294, 1.481, 8.998], [13.934, 6.042, 13.188], [7.136, 7.007, 0.028], [1.326, 8.195, 1.836], [11.108, 9.972, 13.246], [0.836, 4.086, 0.338], [8.175, 5.282, 9.12], [10.312, 11.085, 10.671], [3.757, 11.672, 7.625], [2.557, 10.59, 14.159], [5.463, 11.32, 3.321], [1.968, 1.079, 12.075], [1.595, 3.454, 3.199], [7.627, 14.201, 6.612], [2.946, 6.132, 0.585], [12.713, 2.731, 4.409], [11.974, 12.992, 7.666], [6.991, 0.217, 0.541], [10.695, 14.422, 4.015], [6.883, 1.86, 3.242], [14.501, 10.186, 9.561], [3.466, 9.904, 10.358], [7.457, 11.342, 10.238], [7.296, 1.207, 10.81], [11.477, 10.49, 2.396], [13.663, 6.729, 7.268], [13.221, 7.748, 0.822], [6.614, 7.377, 11.024], [6.229, 6.925, 7.467], [3.297, 3.145, 13.594], [11.883, 10.15, 8.358], [8.639, 3.901, 2.106], [2.329, 9.554, 6.143], [5.222, 3.413, 5.266], [10.612, 7.021, 4.001], [11.258, 4.996, 13.586]], "Te": [[9.242, 1.899, 14.507], [1.308, 7.78, 8.762], [3.739, 5.39, 7.05], [9.382, 0.594, 8.818], [12.509, 5.538, 2.437], [9.382, 12.05, 5.838], [2.575, 10.916, 3.553], [3.012, 1.663, 6.162], [7.367, 5.592, 4.675], [5.136, 13.949, 9.374], [5.376, 8.342, 1.902], [9.891, 7.208, 12.331], [13.205, 14.011, 10.159], [3.388, 1.582, 2.107], [7.921, 12.899, 12.991], [5.973, 9.837, 5.67], [3.911, 12.91, 0.682], [0.867, 6.76, 4.205], [8.287, 10.56, 14.508], [13.686, 9.122, 12.103], [12.719, 5.796, 9.775], [1.502, 13.098, 8.623], [13.013, 12.666, 3.239], [0.305, 4.254, 6.67], [8.029, 9.28, 8.393], [2.364, 7.343, 12.56], [0.341, 3.492, 10.972], [5.641, 9.979, 12.178]]}}, "structure_relaxed_by_dft": {"cubic_cell_side_angstrom": 14.788, "positions_angstrom": {"S": [[11.363, 1.848, 2.723], [5.61, 5.216, 12.227], [12.181, 9.177, 4.508], [4.191, 4.692, 3.326], [9.366, 13.801, 2.127], [11.224, 6.044, 6.258], [0.144, 10.479, 6.597], [5.642, 13.715, 4.226], [9.227, 7.441, 1.394], [11.956, 12.767, 13.993], [2.258, 11.81, 12.079], [0.31, 11.547, 0.442], [7.06, 2.595, 7.381], [8.729, 1.255, 5.014], [4.795, 7.654, 9.709], [12.289, 1.183, 6.127], [5.769, 1.099, 13.325], [6.771, 4.588, 0.886], [0.025, 1.372, 3.427]], "Sb": [[11.429, 3.411, 9.066], [11.379, 3.029, 11.971], [4.294, 14.006, 12.318], [6.151, 3.374, 9.526], [14.101, 2.286, 8.612], [11.055, 13.981, 11.872], [14.731, 0.577, 14.184], [1.486, 14.221, 1.595], [9.275, 4.334, 6.759], [14.305, 12.671, 13.114], [3.284, 13.712, 5.035], [3.799, 6.77, 4.603], [10.261, 7.758, 9.264], [7.967, 8.391, 3.559], [14.773, 12.943, 6.296], [3.232, 5.054, 11.464], [8.611, 3.457, 12.623], [8.85, 11.656, 3.185], [3.512, 2.104, 9.114], [14.172, 6.452, 13.219], [7.286, 6.849, 0.069], [1.357, 8.295, 1.934], [11.263, 10.148, 13.271], [0.809, 4.26, 0.376], [8.275, 5.635, 9.175], [10.283, 11.377, 10.787], [3.907, 12.102, 7.387], [2.459, 10.756, 14.296], [5.545, 11.426, 3.225], [1.745, 1.273, 12.045], [1.621, 3.302, 3.156], [7.822, 14.483, 6.795], [2.934, 6.201, 0.684], [12.973, 2.739, 4.402], [12.276, 13.281, 7.825], [7.103, 0.044, 0.483], [10.896, 14.627, 4.114], [6.94, 1.773, 3.312], [0.026, 10.298, 9.595], [3.691, 10.154, 10.648], [6.098, 11.851, 11.005], [7.505, 1.21, 11.09], [11.599, 10.578, 2.531], [13.924, 6.776, 7.34], [13.462, 7.859, 0.856], [6.615, 7.334, 11.323], [6.386, 7.366, 7.719], [3.11, 3.183, 13.743], [12.073, 10.502, 8.67], [8.686, 3.853, 2.237], [2.543, 9.808, 6.182], [5.441, 3.524, 5.338], [10.952, 7.084, 4.059], [11.406, 5.487, 13.536]], "Te": [[9.344, 1.844, 0.05], [1.294, 7.831, 8.922], [3.932, 5.586, 7.183], [9.564, 0.45, 9.009], [12.808, 5.582, 2.357], [9.514, 12.243, 6.025], [2.56, 11.12, 3.602], [3.319, 1.727, 6.268], [7.49, 5.818, 4.859], [5.051, 14.561, 9.532], [5.629, 8.278, 1.944], [10.006, 7.576, 12.155], [13.469, 14.308, 10.308], [3.476, 1.462, 2.113], [8.25, 13.004, 13.245], [6.103, 9.949, 5.585], [3.94, 13.007, 0.543], [0.951, 6.73, 4.253], [8.488, 10.692, 14.723], [13.965, 9.335, 12.257], [12.744, 5.885, 9.772], [1.685, 13.428, 8.561], [13.192, 12.689, 3.329], [0.345, 4.283, 6.803], [7.923, 9.584, 9.228], [2.583, 7.406, 12.932], [0.13, 3.533, 11.051], [5.485, 9.844, 12.912]]}}, "run_times": ["melt and quench on a learned NEP in LAMMPS, and an anneal on PET-MAD-S 1.6, 6 runs (99 to 101 atoms): 729 to 1,407 s each on 4 vCPUs (AMD EPYC, Intel Xeon).", "r²SCAN+rVV10 relaxation in VASP, 6 runs (99 to 101 atoms): 820 to 2,787 s each on 16 vCPUs (AMD EPYC, Intel Xeon).", "r²SCAN response to a field in VASP, 4 runs (99 to 101 atoms): 3,903 to 11,432 s each on 16 vCPUs (AMD EPYC).", "r²SCAN+rVV10 elastic constants in VASP, 6 runs (99 to 101 atoms): 856 to 1,545 s each on 16 vCPUs (AMD EPYC, Intel Xeon).", "HSE06 levels in VASP, 4 runs (99 to 101 atoms): 214 to 244 s each on 16 vCPUs (AMD EPYC, Intel Xeon).", "r²SCAN optical spectrum in VASP, 4 runs (99 to 101 atoms): 563 to 846 s each on 16 vCPUs (AMD EPYC).", "r²SCAN+rVV10 force constants in VASP (101 atoms): 772 s on 16 vCPUs (Intel Xeon)."]}